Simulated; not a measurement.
{"formula": "La5AgZn2", "space_group": "Ibam", "property": "orbital make-up of the electronic states", "method": {"name": "r²SCAN, with Löwdin's projections of the states", "program": "our DFT code", "known_error": "In our tests on 61 crystals, our DFT code and VASP agreed within 0.05 eV on a centre and 1 point on a share nine times in ten, but another choice of orbitals often changes a share by 10 to 60% of itself, and typically moves a centre by 0.1 eV, or by 0.3 for an early metal's d and 0.7 for a metal's p."}, "notes": ["Our DFT code projects the states on free atoms' orbitals, made orthogonal by Löwdin's method, and our own script averages over energy, so counts and shares are approximate.", "A shell's centre is the mean energy of the middle 80% of its filled states, over all its element's atoms, and its marks are the means around their 10% and 90% points. Its count includes its share of the bonds, so a formally empty shell has one too.", "In our tests against measurement (in arXiv:1505.05245 and arXiv:2007.11150), r²SCAN put the d states of Zn and Cd 1.6 to 3.2 eV too high.", "Energies are from the Fermi level, and states are counted down to −12 eV, or −17 for La 5d and Zn 3d. A shell may have gaps between its marks, so its centre is a mean and needn't be a level. Weight in a distant band can pull a mark far out, and the centre too.", "Densities of states are of both spins, and are converged to about 5%, except beside narrow peaks and in dips. Those at the Fermi level are averaged over about 0.1 eV, so beside a steep edge they take in its tail.", "The rest of the states lies in shells that aren't named, such as most elements' outer s, or in no orbital, as between the atoms. Most metals' empty p shells aren't projected on, so their neighbours' counts and shares take in part of that weight.", "The d shell of La is wide enough to take in part of the neighbours' states, so its weight in the filled states and at the Fermi level can be too high.", "The f shell of La is empty in the free atom, so its count is mixed in from other states, and its weight in the filled states and at the Fermi level depends much on the projection."], "caution": "The crystal's structure or ground state is in some doubt; see the notes after the results.", "values": {"filled_shells": {"La 5d": {"electrons_per_atom": 2.4, "centre_eV": -1.16, "lower_mark_eV": -3.9, "upper_mark_eV": -0.2}, "La 4f": {"electrons_per_atom": 0.1, "centre_eV": -0.84, "lower_mark_eV": -3.9, "upper_mark_eV": -0.1}, "Ag 4d": {"electrons_per_atom": 9.7, "centre_eV": -5.11, "lower_mark_eV": -5.2, "upper_mark_eV": -5.0}, "Zn 3d": {"electrons_per_atom": 9.9, "centre_eV": -7.18, "lower_mark_eV": -7.5, "upper_mark_eV": -7.0}}, "states_at_the_fermi_level_per_eV_per_atom": 0.99, "mean_states_per_eV_per_atom_in_ranges_from_the_fermi_level": {"−1.5 to 0 eV": 0.96, "−0.3 to 0 eV": 1.02, "0 to 0.3 eV": 1.09, "0 to 1.5 eV": 1.4}, "shares_at_the_fermi_level_percent": {"La 5d": 74, "La 4f": 7, "Ag 4d": 1, "the rest": 18}, "states_at_the_fermi_level_per_eV_per_atom_of_its_element": {"La 5d": 1.17, "La 4f": 0.12, "Ag 4d": 0.06, "Zn 3d": 0.015}}, "structure": {"cell": {"a": 7.327, "b": 8.042, "c": 16.373}, "sites": [["La", "4c", 0, 0, 0], ["La", "16k", 0.1729, 0.3311, 0.1491], ["Ag", "4a", 0, 0, 0.25], ["Zn", "8j", 0.1056, 0.6237, 0]], "relaxed_in": "r²SCAN", "starting_structure": "a calculated one from the Alexandria database"}, "ground_state": {"method": "r²SCAN", "program": "our DFT code", "energy_above_hull_meV_per_atom": 43, "magnetic_order": "antiferromagnetic", "kind_of_order_is_decided_in_this_method": false}, "notes_on_the_results": {"notes": ["Within 1.5 eV of the Fermi level the density of states, per eV and atom and averaged over about 0.1 eV, is highest (1.73) at the upper end of that range. Within 1.5 eV of the Fermi level it is lowest (0.59) at the lower end of that range.", "The remaining notes are on the crystal's structure and ground state.", "The crystal's relaxation began in space group I4/mcm with 16 atoms in the primitive cell, and didn't keep that symmetry.", "Started from a learned potential's guess instead, DFT relaxes the crystal into another form, with space group I4/mcm and 28.84 Å³ per atom, which is 36 meV per atom lower, and which the energy above the hull doesn't count.", "DFT often gives a metal weak moments that the real one lacks, so this one's may not be real."]}, "run_times": {"this_property": ["Our DFT code, r²SCAN single point with density of states, 2 runs (32 atoms, 75 k-points, 288-point k-mesh for the density of states, spin-polarised): 5.4 to 7.0 min each on 16 vCPUs (AMD EPYC)."]}}